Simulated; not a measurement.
{"formula": "Tl2NiPdCl6", "space_group": "Fm-3m", "property": "a calculation that gave no result", "of": {"calculation": "a fit to the energies of spin orders", "settings": {"transition": "Curie"}}, "method": {"name": "a fit to the energies of spin orders, for the crystal as relaxed in r²SCAN+U (U = 2.4 eV on Ni)", "program": "The DFT code for the ground state"}, "notes": ["The remaining notes are on the crystal's structure and ground state.", "r²SCAN+U can choose the wrong magnetic order, or give one to a crystal that really has none."], "caution": "Some of these results are doubtful; see the notes after them.", "structure": {"cell": {"a": 9.807}, "sites": [["Tl", "8c", 0.25, 0.25, 0.25], ["Ni", "4a", 0, 0, 0], ["Pd", "4b", 0.5, 0.5, 0.5], ["Cl", "24e", 0.2448, 0, 0]], "relaxed_in": "r²SCAN+U (U = 2.4 eV on Ni)", "starting_structure": "a calculated one from the Open Quantum Materials Database"}, "ground_state": {"method": "r²SCAN+U", "program": "dft", "energy_above_hull_meV_per_atom": 59, "magnetic_order": "ferrimagnetic"}, "notes_on_the_results": {"notes": ["Those differ slightly, which adds to the error of any difference between the runs, and can by itself fail a check.", "The calculation in r²SCAN+U (U = 2.4 eV on Ni) gave no ordering temperature. The couplings were to be fitted to the energies of collinear orders. 10 runs were made, in cells of up to 20 atoms, of which 7 are left out, for moments that changed their sizes or directions. The k-meshes have 36 to 125 points. That leaves too few to fix the couplings, so there are no values. Spins that turn over or change size with their order don't follow a Heisenberg model.", "The remaining notes are on the crystal's structure and ground state.", "The crystal has moments on Pd, which has no U, and in our tests on such compounds the gap in r²SCAN+U was typically a third of HSE06's."]}, "run_times": {"this_calculation": ["r²SCAN+U single point, 5 runs (spin-polarised): from 24 s (10 atoms, 5×5×5 k-mesh) to 67 s (20 atoms, 49 k-points) on 4 vCPUs (Intel Xeon), summing to 4.0 min.", "r²SCAN+U single point, 5 runs (spin-polarised): from 45 s (10 atoms, 5×5×5 k-mesh) to 1.8 min (20 atoms, 49 k-points) on 4 vCPUs (Intel Xeon), summing to 7.6 min.", "Together these used 47 vCPU-minutes."]}}